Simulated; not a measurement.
{"formula": "BaTiO3", "space_group": "P4mm", "property": "orbital make-up of the electronic states", "method": {"name": "r²SCAN, with Löwdin's projections of the states", "program": "our DFT code", "known_error": "In our tests on 61 crystals, our DFT code and VASP agreed within 0.05 eV on a centre and 1 point on a share nine times in ten, but another choice of orbitals often changes a share by 10 to 60% of itself, and typically moves a centre by 0.1 eV, or by 0.3 for an early metal's d and 0.7 for a metal's p."}, "notes": ["Our DFT code projects the states on free atoms' orbitals, made orthogonal by Löwdin's method, and our own script averages over energy, so counts and shares are approximate.", "A shell's centre is the mean energy of the middle 80% of its filled states, over all its element's atoms, and its marks are the means around their 10% and 90% points. Its count includes its share of the bonds, so a formally empty shell has one too.", "What a shell has below the lowest energy that is counted, as in the 2s bands of N, O and F, is left out, so its count can be short.", "Energies are from the valence-band top, and states are counted down to −12 eV, or −17 for Ba 5p. A shell may have gaps between its marks, so its centre is a mean and needn't be a level. Weight in a distant band can pull a mark far out, and the centre too.", "The shares of the highest filled and the lowest empty state are means over any states that are degenerate with them. Those within 0.3 eV can differ, since a flatter band nearby can outweigh that state.", "The rest of the states lies in shells that aren't named, such as most elements' outer s, or in no orbital, as between the atoms. Most metals' empty p shells aren't projected on, so their neighbours' counts and shares take in part of that weight.", "The empty d shell of Ba is projected on for the shares, and not for the counts.", "The d shell of Ba is wide enough to take in part of the neighbours' states, so its weight in the filled states can be too high.", "These states are calculated without spin–orbit coupling, which would split Ba 5p.", "The remaining notes are on the crystal's structure and ground state.", "The gap in r²SCAN is typically 20 to 30% too narrow, by our tests."], "structure": {"cell": {"a": 3.972, "c": 4.113}, "sites": [["Ba", "1a", 0, 0, 0], ["Ti", "1b", 0.5, 0.5, 0.4819], ["O", "1b", 0.5, 0.5, 0.0391], ["O", "2c", 0.5, 0, 0.5221]], "relaxed_in": "r²SCAN", "starting_structure": "a measured one from the Crystallography Open Database"}, "values": {"filled_shells": {"Ba 5p": {"electrons_per_atom": 5.9, "centre_eV": -10.25, "lower_mark_eV": -10.6, "upper_mark_eV": -8.4}, "Ti 3d": {"electrons_per_atom": 2.0, "centre_eV": -3.06, "lower_mark_eV": -4.2, "upper_mark_eV": -1.7}, "O 2p": {"electrons_per_atom": 5.1, "centre_eV": -2.18, "lower_mark_eV": -3.9, "upper_mark_eV": -0.7}}, "shares_within_0.3_eV_of_the_valence_band_top_percent": {"O 2p": 97, "Ba 5d": 2, "the rest": 1}, "shares_within_0.3_eV_of_the_conduction_band_bottom_percent": {"Ti 3d": 94, "O 2p": 3, "Ba 5d": 2}, "shares_of_the_highest_filled_state_percent": {"O 2p": 99, "the rest": 1}, "shares_of_the_lowest_empty_state_percent": {"Ti 3d": 96, "Ba 5d": 4}}, "ground_state": {"method": "r²SCAN", "program": "our DFT code", "energy_above_hull_meV_per_atom": 0, "magnetic_order": "none"}, "notes_on_the_results": {"notes": ["The highest energy at which Ba 5p holds most of the states is −9.86 eV, and the next band begins 5.30 eV above that."]}, "run_times": {"this_property": ["Our DFT code, r²SCAN single point with density of states, 2 runs (5 atoms, 294 k-points, 14×14×14 k-mesh for the density of states): 22 s each on 4 vCPUs (Intel Xeon).", "Of these, the runs added for the analysis of the shells used 88 vCPU-seconds.", "Of these, the runs added for the analysis of the band edges used 88 vCPU-seconds."]}}